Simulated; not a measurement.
{"formula": "Na2FeAlO4", "space_group": "P2/m", "property": "band gap", "method": {"name": "HSE06, without phonons or spin–orbit coupling", "program": "dft", "known_error": "In our tests on 44 magnetic insulators of 3d metals, HSE06 missed the measured gap, mostly an edge of absorption, by 0.7 eV on average, and was usually too wide."}, "notes": ["Whether the gap is direct is judged in the zone of the magnetic cell, which is twice as large as the crystal's primitive cell and folds its bands.", "Excitations within a partly filled d shell can absorb light far below this gap.", "The remaining notes are on the crystal's structure and ground state.", "r²SCAN+U can choose the wrong magnetic order, or give one to a crystal that really has none."], "values": {"band_gap_eV": 3.08, "gap_type": "direct", "least_direct_gap_eV": 3.08, "sizes_of_the_largest_moments_within_atomic_spheres_μB": {"Fe": 4.04, "O": 0.21}}, "structure": {"cell": {"a": 5.129, "b": 2.944, "c": 5.575, "beta": 107.74}, "sites": [["Na", "1a", 0, 0, 0], ["Na", "1e", 0.5, 0.5, 0], ["Al", "1f", 0, 0.5, 0.5], ["Fe", "1g", 0.5, 0, 0.5], ["O", "2m", 0.2191, 0, 0.6934], ["O", "2n", 0.2532, 0.5, 0.3023]], "relaxed_in": "r²SCAN+U (U = 2.5 eV on Fe)", "starting_structure": "a guess, made by putting other elements into a known structure and scaling its cell"}, "ground_state": {"method": "r²SCAN+U", "program": "dft", "energy_above_hull_meV_per_atom": 29, "band_gap_eV": 2.1, "magnetic_order": "antiferromagnetic"}, "run_times": {"this_property": ["HSE06 single point with band energies (16 atoms, 48 k-points, bands at 4 k-points, spin-polarised): 48 s on 16 vCPUs (Intel Xeon)."]}}